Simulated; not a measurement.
{"step": "(Cp)* → cyclo[CCHCHCHCH]* + H*", "covered_by": "I*, 4 in the cell, or 3.7 a nm²", "abbreviations": {"Cp": "cyclopentadienyl, C5H5"}, "face": "RuAl(100)", "about": "Part of a network of reactions for the thermal atomic layer deposition of RuAl on itself. The slab was cut from the crystal at rev-vdW-DF2's lattice (a = 2.993 Å), and is 8.8 Å thick, with its lowest 57% of atoms held and Al outermost. In rev-vdW-DF2 it had the lowest surface energy of 8 endings of 5 low-index faces that aren't polar, each in its smallest cell, at chemical potentials midway between those of the film's equilibria with its two neighbouring solids. In rev-vdW-DF2's tests of this slab with Cl, CO and an adatom, a finer k-mesh than the energies' moved an energy of adsorption by up to 0.02 eV (0.9%), a wider cell (where the site was the same) by 0.02 eV (0.9%), and more held layers by 0.02 eV (1.2%), where the percentages are of those energies' mean size.", "method": "Plane-wave PAW DFT in our DFT code. rev-vdW-DF2 made the structures and vibrations, from starts that learned potentials proposed, and r²SCAN+rVV10, optB88-vdW and RPBE are single points on those structures. optB88-vdW is close kin to rev-vdW-DF2, so their agreement shows little. RPBE has no dispersion, so it binds large fragments too weakly, to the slab and to each other. A star marks what is adsorbed. Energies are electronic, with no zero-point energy unless they say so. PET-MAD ran with D3 dispersion. The slab is Al48Ru36, with its lowest 48 atoms held, in a cell of 1.07 nm² by 25 Å, with a dipole correction. Its k-mesh is 2×2 shifted for structures and 3×3 for energies, which are extrapolated from a Gaussian smearing of 0.2 eV. Each energy had a search for lower electronic states. rev-vdW-DF2's also tested for a magnet, and the other methods have spin only where it found one. In a bond or a structure the slab's atoms are marked (s) and the layer's (l), and z is from the slab's highest atom under the layer alone. Atoms count as bonded within 1.22 times the sum of their covalent radii plus 0.1 Å, and hollows of different stacking aren't told apart. Wavenumbers are with the slab held still, so by the reduced mass the stretch of a bond to one of its atoms is too low, by up to about half where that atom is much the lighter. The layer is held still too, so the stretch of a heavy atom's bond to one of its light atoms can be several times too low. The layer's copies are spectators, and whatever the equation names is added to them. Every structure has that same count, which stay whole on the slab but are arranged anew, and its energy is taken against the layer alone, as its own search arranged it, which needn't be the lowest way. What is added can squeeze the spectators into the rest of a small cell, which can cost more than on a wide face at this coverage. Only a metal atom that is added, bare or in a complex, may bond to spectators, and not if one of its ligands is their like. Any other bond to one counts as another species, and so as another step. Whether such a layer would form, or last at a process's temperature, isn't tested here. Each reactant and product is at its lowest found, in a cell of its own with the whole layer.", "the_layer_alone_in_rev-vdW-DF2": {"copies_by_their_bonds": {"I to 2 Al": 4}}, "search": "The learned potential PET-MAD began 18 scans and 40 guesses with the bonds half made, tried tops in 112 further arrangements of the spectators, and refined the lowest. DFT tried 3 of its lowest paths, and a lower one may exist. Moves between sites, of the spectators too, are taken to be faster than the step.", "known_errors": ["Against 15 barriers of small molecules on Ru, Rh, Ir and NiAl, derived from measurements (three are those of functionals that match molecular beams, one of them RPBE), the mean absolute error was 0.41 eV (46% of the mean size) in rev-vdW-DF2, 0.50 (55%) in r²SCAN+rVV10, 0.35 (39%) in optB88-vdW and 0.16 (18%) in RPBE. On average rev-vdW-DF2 put the 7 from the gas 0.56 eV (77%) too low, the 5 splittings on the surface 0.29 eV (31%) too low and the 3 recombinations 0.28 eV (22%) too high. In rev-vdW-DF2, 29 differences between them of over 0.2 eV (0.87 on average) were 58% off, and 86% had the right sign. So rev-vdW-DF2 missed our pass mark (0.2 eV and 25%, with differences under 50% off and 85% right in sign). RPBE met it. Trends between faces are barely tested. No measured case had a halogen, a precursor or a large ligand, or was on Mo or a silicide.", "That check is of clean faces. Among spectators only two values were checked, water's binding among O on Ru and CO's barrier to burning among O on Rh (with 0.44 of a layer, against the measured 0.5), and the mean absolute error was 0.18 eV (20% of the mean size) in rev-vdW-DF2, 0.33 (37%) in r²SCAN+rVV10, 0.18 (21%) in optB88-vdW and 0.27 (30%) in RPBE. These are too few for a pass.", "A lower arrangement may exist. A fragment that is no step's reactant has seldom had such a start.", "Of 161 random states and tops on covered faces, a search twice as long from another seed found one lower by over 0.1 eV for 29 (18%), by 1.12 eV at most, and only a higher one for 25. It found one for 1 of the 2 that had none.", "In 14 random cases with no spin in the narrower cells, VASP's r²SCAN+rVV10 gave the saddles' heights over their two ends within 0.008 eV of this program's on average (1.0% of their mean size), and 0.04 eV at worst."], "outcome": "The top is a saddle that was converged on DFT's forces, with a negative curvature along its mode. DFT relaxations from its two sides gave the structures before and after it. Those could stop at 0.05 eV/Å, so either may be a shelf and no true minimum.", "top_above_the_reactants_eV": {"covered": {"rev-vdW-DF2": 2.08, "r²SCAN+rVV10": 2.15, "optB88-vdW": 2.13, "RPBE": 2.14, "range": "0.07 eV, 3% of their mean size (0.07 eV without RPBE)"}, "clean": {"rev-vdW-DF2": 1.64, "r²SCAN+rVV10": 1.67, "optB88-vdW": 1.67, "RPBE": 1.62}}, "top_above_the_products_eV": {"covered": {"rev-vdW-DF2": 1.48, "r²SCAN+rVV10": 1.58, "optB88-vdW": 1.52, "RPBE": 1.42, "range": "0.16 eV, 11% of their mean size (0.10 eV without RPBE)"}, "clean": {"rev-vdW-DF2": 1.23, "r²SCAN+rVV10": 1.09, "optB88-vdW": 1.34, "RPBE": 1.18}}, "reaction_energy_eV": {"covered": {"rev-vdW-DF2": 0.6, "r²SCAN+rVV10": 0.57, "optB88-vdW": 0.61, "RPBE": 0.72, "range": "0.15 eV, 24% of their mean size (0.04 eV without RPBE)", "signs": "agree"}, "clean": {"rev-vdW-DF2": 0.4, "r²SCAN+rVV10": 0.59, "optB88-vdW": 0.32, "RPBE": 0.44}}, "rise_of_the_top_from_the_clean_face_eV": {"rev-vdW-DF2": 0.53, "r²SCAN+rVV10": 0.51, "optB88-vdW": 0.56, "RPBE": 1.14, "range": "0.63 eV, 92% of their mean size (0.05 eV without RPBE)", "signs": "agree"}, "rates": {"about": "By transition-state theory, at kT/h over the highest in free energy of the top and the two sides, with no tunnelling, diffusion or count of equivalent paths. Where two fragments meet, a constant is per site, and is to be multiplied by both coverages. The adsorbate's atoms vibrate harmonically on a rigid slab, with imaginary modes and those under 50 cm⁻¹ raised to that, which understates the entropy of what is loosely bound. They leave out the layer's own vibrations and the entropy of its arrangements.", "°C": [200, 300, 400], "forward": {"rev-vdW-DF2_zero_point_change_to_the_top_eV": -0.18, "rev-vdW-DF2_prefactor_over_the_top_at_300_°C_per_s": "4.0e+12", "log10_rate_constant_per_s": {"rev-vdW-DF2": [-7.7, -4.1, -1.6], "r²SCAN+rVV10": [-8.5, -4.8, -2.2], "optB88-vdW": [-8.3, -4.6, -2.0], "RPBE": [-8.4, -4.7, -2.0], "range": [0.8, 0.7, 0.6], "range_without_RPBE": [0.8, 0.7, 0.6]}}, "backward": {"rev-vdW-DF2_zero_point_change_to_the_top_eV": -0.03, "rev-vdW-DF2_prefactor_over_the_top_at_300_°C_per_s": "1.4e+13", "log10_rate_constant_per_s": {"rev-vdW-DF2": [-2.4, 0.4, 2.3], "r²SCAN+rVV10": [-3.4, -0.5, 1.5], "optB88-vdW": [-2.7, 0.1, 2.0], "RPBE": [-1.7, 0.9, 2.7], "range": [1.7, 1.4, 1.2], "range_without_RPBE": [1.0, 0.9, 0.8]}}}, "in_rev-vdW-DF2": {"apart": {"(Cp)*": "C to 1 Al (×2)", "cyclo[CCHCHCHCH]*": "C to 1 Al (×3)", "H*": "H to 1 Ru"}, "along_the_path": {"before": {"eV_against_the_top_on_the_structures_mesh": -2.06, "parting_C5–H6_Å": 1.09, "bonded": "C to 1 Al (×2)"}, "top": {"eV_against_the_top_on_the_structures_mesh": 0.0, "parting_C5–H6_Å": 1.6, "bonded": "C to 1 Al (×3); H to 1 Al"}, "after": {"eV_against_the_top_on_the_structures_mesh": -1.48, "parting_C5–H6_Å": 2.74, "bonded": "C to 1 Al (×3); H to 1 Ru"}}, "at_the_top": {"bonds_to_the_slab_Å": {"C3–Al(s)": [2.15], "C5–Al(s)": [2.15], "H6–Al(s)": [1.84], "C7–Al(s)": [2.54]}, "own_bonds_Å": {"C1–C3": 1.45, "C3–C5": 1.45, "C5–C7": 1.42, "C1–C9": 1.4, "C7–C9": 1.43}, "bader_charge_e": -1.27, "bader_charges_e": {"C1": -0.14, "C3": -0.46, "C5": -0.49, "C7": -0.17, "C9": -0.1}, "work_function_eV": {"the_layer_alone": 4.81, "with_it": 4.94}, "wavenumbers_cm-1": "1366i 78 87 129 171 242 338 565 608 637 754 788 805 819 866 934 969 1004 1038 1089 1130 1222 1251 1304 1348 1409 2987 3078 3098 3111", "to_the_nearest_spectators_Å": ["H10–I(l) 3.03", "H2–I(l) 3.09", "H8–I(l) 3.65"], "structure_Å": "C1 0.00 0.00 2.47; H2 -0.07 -1.01 2.87; C3 -1.11 0.79 1.99; H4 -2.15 0.55 2.27; C5 -0.65 2.16 1.81; H6 -1.69 2.70 0.72; C7 0.72 2.16 2.20; H8 1.37 3.04 2.25; C9 1.12 0.84 2.58; H10 2.09 0.55 2.97; Al(s) -1.68 0.49 -0.06; Al(s) -0.05 3.00 -0.07; I(l) 4.23 -1.52 2.38; I(l) -2.46 -2.90 2.36; I(l) 5.01 2.84 2.39"}}, "run_times": ["a search for a fragment's layers with the learned potential PET-MAD (96 atoms): 1,724 s on 16 vCPUs (AMD EPYC).", "anneals by molecular dynamics, and relaxations with a learned potential, and not DFT (88 atoms): 84 s on one shared H100.", "relaxations with a learned potential, and not DFT (88 atoms): 1 s on one shared H100.", "rev-vdW-DF2 relaxation of a slab in our DFT code, 5 runs (88 atoms): 47 to 154 s each on 16 vCPUs (AMD EPYC, Intel Xeon).", "rev-vdW-DF2 single point on a slab in our DFT code, with a search for lower electronic states, 3 runs (88 to 98 atoms): 68 to 902 s each on 16 vCPUs (AMD EPYC, Intel Xeon).", "a search for a fragment's poses with the learned potential PET-MAD (94 atoms): 660 s on 16 vCPUs (AMD EPYC).", "a search for a step's saddles with the learned potential PET-MAD, 2 runs (94 to 98 atoms): 1,148 to 1,737 s each on 16 vCPUs (AMD EPYC).", "a search for a fragment's poses among spectators with the learned potential PET-MAD (98 atoms): 266 s on 16 vCPUs (Intel Xeon).", "rev-vdW-DF2 search for a saddle and its ends in our DFT code, with the learned potential PET-MAD choosing the steps (98 atoms): 1,185 s on 16 vCPUs (Intel Xeon).", "r²SCAN+rVV10 single point on a slab in our DFT code, with a search for lower electronic states, 2 runs (88 to 98 atoms): 194 to 450 s each on 16 vCPUs (AMD EPYC, Intel Xeon).", "optB88-vdW single point on a slab in our DFT code, with a search for lower electronic states, 2 runs (88 to 98 atoms): 62 to 78 s each on 16 vCPUs (AMD EPYC, Intel Xeon).", "RPBE single point on a slab in our DFT code, with a search for lower electronic states, 2 runs (88 to 98 atoms): 31 to 42 s each on 16 vCPUs (AMD EPYC).", "rev-vdW-DF2 force constants of an adsorbate by finite differences in our DFT code, 2 runs (98 atoms): 356 to 696 s each on 16 vCPUs (AMD EPYC, Intel Xeon)."]}